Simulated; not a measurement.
{"material": "amorphous In₅₃Zn₄₇ oxide", "family": "amorphous oxide semiconductors", "design": {"base": "In", "second": "Zn", "second_percent": 47, "third": null, "third_percent": 0, "fourth": null, "fourth_percent": 0}, "nominal_atomic_percent": {"In": 23.4, "O": 55.85, "Zn": 20.75}, "method": "One cell of this glass, which learned potentials quenched from the melt and DFT then relaxed. One cell's values scatter about the glass's. Springs kept the hot anions from pairing. So fast a quench leaves more disorder than a real glass has, and the composition may really crystallise or unmix. VASP then calculated the cells in r²SCAN+rVV10 at one k-point, without spin. A cell counts as relaxed if no force is over 0.15 eV/Å. A learned potential proposes how the ions follow a strain or a field, and directions in which it slides are pinned. That can leave one cell's modulus a fifth too high. The moduli are Voigt's averages, an upper bound. Neighbours are counted within 1.32 times the cation's usual distance to its three nearest anions, and their means are over the cations. The mean bond length averages each kind of bond's median. The formation energy is from the elements' crystals and molecules, whose runs had their own cutoff and k-meshes, with no correction. The electrons' responses are plain r²SCAN's. ε∞ is from our DFT code, by perturbation theory on a 3×3×3 mesh, with the cells as VASP had relaxed them. The ions' part of κ is VASP's, with Born charges from a finite field at one k-point. The spectrum is VASP's, of independent electrons on a 3×3×3 mesh, with the empty bands raised by HSE06's shift. Tauc's line is fitted where α is 30,000 to 200,000 per cm, and no gap is given where it ends well below the cells' lowest transitions. The index is at 633 nm, from our DFT code's ε∞, with that spectrum's dispersion.", "check_against_measurements": {"summary": "Against measurements on dense films and bulk glasses of oxides and oxynitrides, this method's mean error, and its root-mean-square error in a change, were: density 1% low and 5% (45 cases); Young's modulus 18% low and 21% (29 cases); index 1% high and 3% (34 cases); dielectric constant κ 3% low and 37% (76 cases); Tauc gap 13% low and 23% (31 cases, and 1 with no value). Over amorphous materials of all sorts, they were 1% high and 2% for 50 bond lengths, and 1% high and 13% for 53 coordination numbers. No formation energy or thermal conductivity was compared. Those cases had ε∞ from VASP's finite field at one k-point, so the index and κ with our DFT code's ε∞ haven't been compared with measurements.", "properties": {"density": {"bar": "met", "least_change_taken_as_resolved": "12%"}, "Young's modulus": {"bar": "missed, with an error in a change of 21% (23% among films), against a bar of 11% and 64% for predicting no change", "least_change_taken_as_resolved": "26%"}, "refractive index": {"bar": "missed, with an error in a change of 4.1% among films, against a bar of 3.5% and 19% for predicting no change", "least_change_taken_as_resolved": "7%"}, "dielectric constant κ": {"bar": "missed, with an error in a change of 37% (45% among films), against a bar of 15% and 90% for predicting no change", "least_change_taken_as_resolved": "57%"}, "mean bond length": {"bar": "missed, with an error in a change of 2.7% among films, against a bar of 2% and 22% for predicting no change", "least_change_taken_as_resolved": "4%"}, "mean coordination number": {"bar": "missed, with an error in a change of 13% (15% among films), against a bar of 10% and 69% for predicting no change", "least_change_taken_as_resolved": "17%"}}}, "atoms_in_the_cell": {"In": 24, "O": 57, "Zn": 21}, "density_g_per_cm3": 6.354, "youngs_modulus_gpa": 99.98, "mean_coordination": 4.844, "mean_bond_length_angstrom": 2.084, "formation_energy_ev_per_atom": -1.653, "static_dielectric_constant": 14.277, "refractive_index": 2.238, "bulk_modulus_gpa": 109.54, "shear_modulus_gpa": 37.088, "electronic_dielectric_constant": 4.577, "hse06_gap_between_levels_at_gamma_ev": 2.032, "failures": [], "structure_from_the_learned_potential": {"cubic_cell_side_angstrom": 10.998, "positions_angstrom": {"In": [[1.268, 3.048, 3.251], [1.839, 10.108, 7.277], [10.797, 5.163, 8.638], [4.058, 7.656, 7.478], [5.988, 5.342, 4.819], [7.402, 2.236, 5.328], [1.52, 0.986, 10.265], [6.833, 1.595, 1.801], [7.905, 9.956, 10.429], [2.792, 9.058, 1.401], [6.718, 1.752, 9.292], [9.126, 6.633, 0.498], [3.708, 0.392, 4.034], [0.536, 6.346, 2.71], [6.056, 4.63, 0.724], [3.667, 4.186, 9.372], [0.221, 8.771, 10.363], [9.974, 1.732, 8.333], [8.806, 3.763, 3.017], [2.476, 5.313, 5.794], [10.863, 7.985, 6.425], [8.343, 10.238, 2.843], [3.575, 5.672, 2.384], [6.967, 8.294, 5.693]], "O": [[6.524, 10.256, 6.17], [3.928, 4.705, 4.352], [4.037, 5.336, 0.369], [9.077, 1.12, 6.35], [6.396, 3.856, 6.594], [0.817, 2.063, 5.13], [10.8, 7.661, 1.186], [10.845, 2.334, 10.355], [10.471, 2.638, 2.3], [7.06, 6.4, 0.261], [0.968, 4.808, 4.457], [7.573, 8.523, 3.708], [2.408, 7.318, 2.649], [1.102, 0.86, 8.203], [3.056, 2.086, 2.929], [7.335, 9.129, 1.277], [2.678, 2.725, 10.606], [10.181, 5.033, 10.616], [5.747, 3.751, 9.658], [1.621, 4.662, 1.839], [5.259, 0.252, 2.561], [7.923, 1.197, 3.567], [8.774, 8.593, 6.84], [8.342, 3.005, 9.021], [8.487, 0.482, 0.963], [3.07, 0.404, 6.059], [5.197, 2.89, 1.544], [5.314, 7.075, 5.963], [10.722, 5.936, 6.734], [3.813, 9.646, 8.041], [2.297, 7.201, 6.494], [8.432, 5.781, 8.219], [2.233, 8.347, 10.575], [10.332, 10.709, 3.255], [9.206, 8.261, 10.037], [6.748, 3.649, 3.759], [9.385, 5.727, 2.513], [2.374, 10.095, 3.113], [9.033, 3.751, 5.14], [7.839, 3.43, 1.105], [5.193, 1.77, 5.093], [7.798, 6.355, 5.148], [1.751, 5.199, 9.552], [6.586, 8.701, 9.144], [3.298, 0.032, 0.113], [4.755, 8.298, 0.9], [0.46, 9.928, 5.716], [0.095, 3.352, 7.593], [3.108, 3.712, 7.194], [10.766, 7.697, 4.231], [5.671, 5.979, 2.7], [5.026, 1.311, 8.171], [4.412, 6.402, 9.044], [0.361, 10.638, 0.316], [8.412, 0.282, 8.872], [0.583, 8.763, 8.276], [6.064, 0.302, 10.662]], "Zn": [[9.234, 3.295, 10.816], [2.847, 6.625, 10.362], [8.952, 7.139, 3.796], [6.415, 7.59, 2.03], [10.359, 0.841, 1.51], [1.068, 3.995, 0.073], [10.84, 3.732, 5.717], [4.878, 10.945, 6.739], [0.722, 9.39, 3.791], [5.633, 7.454, 10.263], [4.806, 3.017, 3.549], [10.488, 0.605, 5.033], [8.839, 5.348, 6.347], [8.239, 10.485, 7.091], [4.465, 10.729, 9.548], [8.114, 7.662, 8.49], [7.059, 4.485, 8.373], [3.711, 1.753, 1.045], [5.496, 10.035, 1.162], [1.847, 2.14, 6.839], [4.757, 2.756, 6.741]]}}, "structure_relaxed_by_dft": {"cubic_cell_side_angstrom": 10.962, "positions_angstrom": {"In": [[1.275, 3.046, 3.24], [1.832, 10.065, 7.239], [10.76, 5.152, 8.614], [4.031, 7.635, 7.459], [5.954, 5.323, 4.813], [7.373, 2.22, 5.319], [1.523, 0.978, 10.224], [6.811, 1.577, 1.773], [7.883, 9.926, 10.392], [2.769, 9.04, 1.391], [6.702, 1.754, 9.253], [9.084, 6.618, 0.497], [3.714, 0.384, 4.023], [0.528, 6.323, 2.702], [6.036, 4.611, 0.735], [3.66, 4.178, 9.33], [0.222, 8.735, 10.32], [9.946, 1.723, 8.307], [8.773, 3.736, 3.014], [2.442, 5.321, 5.78], [10.829, 7.95, 6.389], [8.302, 10.204, 2.845], [3.563, 5.658, 2.38], [6.919, 8.269, 5.675]], "O": [[6.512, 10.235, 6.138], [3.894, 4.684, 4.345], [4.019, 5.31, 0.368], [9.048, 1.13, 6.326], [6.378, 3.854, 6.588], [0.833, 2.058, 5.104], [10.778, 7.629, 1.169], [10.814, 2.315, 10.327], [10.445, 2.637, 2.286], [7.031, 6.366, 0.235], [0.954, 4.806, 4.429], [7.515, 8.491, 3.693], [2.399, 7.304, 2.653], [1.095, 0.845, 8.173], [3.045, 2.063, 2.912], [7.34, 9.074, 1.26], [2.675, 2.714, 10.549], [10.148, 5.019, 10.589], [5.731, 3.73, 9.642], [1.623, 4.65, 1.828], [5.304, 0.201, 2.607], [7.921, 1.218, 3.546], [8.744, 8.56, 6.796], [8.325, 3.003, 8.985], [8.471, 0.475, 0.95], [3.059, 0.393, 6.034], [5.178, 2.871, 1.544], [5.243, 7.067, 5.902], [10.7, 5.9, 6.702], [3.798, 9.618, 8.027], [2.266, 7.228, 6.452], [8.42, 5.768, 8.207], [2.238, 8.331, 10.519], [10.292, 10.66, 3.238], [9.169, 8.236, 9.998], [6.72, 3.64, 3.758], [9.339, 5.703, 2.498], [2.377, 10.066, 3.107], [8.999, 3.735, 5.131], [7.809, 3.41, 1.105], [5.184, 1.757, 5.091], [7.754, 6.337, 5.153], [1.747, 5.19, 9.511], [6.546, 8.69, 9.098], [3.297, 0.027, 0.132], [4.735, 8.257, 0.903], [0.442, 9.902, 5.691], [0.105, 3.34, 7.579], [3.088, 3.716, 7.17], [10.721, 7.664, 4.215], [5.659, 5.943, 2.692], [5.003, 1.312, 8.153], [4.411, 6.354, 8.995], [0.394, 10.587, 0.331], [8.389, 0.282, 8.84], [0.554, 8.742, 8.242], [6.05, 0.321, 10.646]], "Zn": [[9.207, 3.28, 10.795], [2.838, 6.602, 10.346], [8.903, 7.106, 3.79], [6.391, 7.564, 2.036], [10.339, 0.837, 1.5], [1.059, 3.986, 0.069], [10.807, 3.718, 5.702], [4.866, 10.906, 6.725], [0.725, 9.355, 3.776], [5.615, 7.422, 10.223], [4.789, 3.004, 3.541], [10.455, 0.611, 5.0], [8.802, 5.314, 6.335], [8.24, 10.445, 7.057], [4.456, 10.691, 9.525], [8.084, 7.647, 8.451], [7.034, 4.489, 8.371], [3.69, 1.767, 1.027], [5.478, 9.991, 1.158], [1.844, 2.131, 6.819], [4.732, 2.759, 6.718]]}}, "run_times": ["melt and quench on the learned potential PET-MAD-S 1.6, 2 runs (102 atoms): 9,605 to 13,929 s each on 4 vCPUs (AMD EPYC).", "r²SCAN response to a field in our DFT code, 4 runs (102 to 104 atoms): 31 to 33 s each on one H100."]}